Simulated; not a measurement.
{"fragment": "CCCHO", "formula": "C3HO", "face": "Cu(111)", "about": "Part of a network of reactions for the thermal atomic layer deposition of Cu on itself. The slab was cut from the crystal at rev-vdW-DF2's lattice (a = 3.608 Å), and is 6.2 Å thick, with its lowest 50% of atoms held. In rev-vdW-DF2's tests of this slab with Cl, CO and an adatom, a finer k-mesh than the energies' moved an energy of adsorption by up to 0.02 eV (1.4%), a wider cell (where the site was the same) by 0.03 eV (2.2%), and more held layers by 0.04 eV (3.0%), where the percentages are of those energies' mean size.", "method": "Plane-wave PAW DFT. rev-vdW-DF2 made the structures and vibrations, from starts that learned potentials proposed, and r²SCAN+rVV10, optB88-vdW and RPBE are single points on those structures. optB88-vdW is close kin to rev-vdW-DF2, so their agreement shows little, and RPBE has no dispersion, so it binds large fragments too weakly. A star marks what is adsorbed. Each fragment is alone in its cell on a clean face, where a film that grows is crowded and rough. Energies are electronic, with no zero-point energy unless they say so. The slab is Cu64, with its lowest 32 atoms held, in a cell of 0.90 nm² by 22.5 Å, with a dipole correction. Its k-mesh is 2×2 shifted for structures and 4×4 shifted for energies, which are extrapolated from a Gaussian smearing of 0.2 eV. Each energy had a search for lower electronic states. rev-vdW-DF2's also tested for a magnet, and the other methods have spin only where it found one. Free molecules and solids were relaxed in rev-vdW-DF2 too, in cells and meshes of their own, and each method has one cutoff for them and the slab. Atoms count as bonded within 1.22 times the sum of their covalent radii plus 0.1 Å, and hollows of different stacking aren't told apart. Wavenumbers are with the slab held still, so by the reduced mass the stretch of a bond to one of its atoms is too low, by up to about half where that atom is much the lighter.", "search": "The learned potential PET-MAD relaxed 112 starts, which were made by docking it at random sites. It then tried 64 changes to the lowest. Another learned potential relaxed 144 more starts. DFT relaxed 5 of the proposed structures.", "known_errors": ["Against 9 binding energies of H, O and small molecules on Ru, Rh and Ir, derived from measurements, the mean absolute error was 0.33 eV (29% of the mean size) in rev-vdW-DF2, 0.49 (43%) in r²SCAN+rVV10, 0.33 (29%) in optB88-vdW and 0.29 (25%) in RPBE. In rev-vdW-DF2, all of them were too strong. RPBE's error is mostly that of NH₃ and two alkanes, which it binds too weakly or not at all. In rev-vdW-DF2, 7 differences between them of over 0.2 eV (0.61 on average) were 25% off, and 100% had the right sign. So rev-vdW-DF2 missed our pass mark (0.2 eV and 25%, with differences under 50% off and 85% right in sign). Trends between faces are barely tested. No measured case had a halogen, a precursor or a large ligand, or was on Mo or a compound.", "A random 75 early fragments were searched again, about three times as hard and from another seed. In rev-vdW-DF2 that found a state over 0.1 eV lower (3% of a mean formation energy) in 6 of them, by at most 0.8 eV. The larger ones among them had had about 50 to 65 starts on PET-MAD, where later ones have 112."], "formation_energy_eV": {"reaction": "3 CH4(g) + H2O(g) → CCCHO* + 6.5 H2(g)", "rev-vdW-DF2": 5.93, "r²SCAN+rVV10": 6.21, "optB88-vdW": 5.81, "RPBE": 7.02, "range": "1.21 eV, 19% of their mean size (0.40 eV without RPBE)", "signs": "agree"}, "in_rev-vdW-DF2": {"bonded": "C to 3 Cu; O to 1 Cu", "bonds_to_the_slab_Å": {"C1–Cu(s)": [1.88, 2.13, 2.14], "O5–Cu(s)": [2.08]}, "own_bonds_Å": {"C1–C2": 1.27, "C2–C3": 1.4, "C3–H4": 1.1, "C3–O5": 1.27}, "bader_charge_e": -0.75, "bader_charges_e": {"C1": -0.3, "C2": -0.35, "C3": 0.9, "H4": 0.07, "O5": -1.06}, "work_function_eV": {"clean": 5.02, "with_it": 4.56}, "d_band_centre_of_the_bonded_atoms_when_clean_eV": -2.44, "largest_move_of_a_slab_atom_Å": 0.14, "wavenumbers_cm-1": "62 114 121 190 211 214 260 329 649 875 1012 1294 1412 1870 2961", "poses_and_their_eV_above_it_on_the_structures_mesh": [["C to 3 Cu; O to 1 Cu", 0.0], ["C to 3 Cu; C to 1 Cu; O to 1 Cu", 0.01], ["C to 3 Cu; C to 1 Cu; O to 1 Cu", 0.03], ["C to 3 Cu; O to 1 Cu", 0.04]], "structure_Å": "C1 0.00 0.00 1.40; C2 0.92 -0.53 2.09; C3 1.97 -1.14 2.79; H4 1.96 -1.14 3.89; O5 2.93 -1.69 2.18; Cu(s) 0.19 -1.64 0.04; Cu(s) -1.15 0.67 0.07; Cu(s) 1.51 0.65 0.04; Cu(s) 2.85 -1.64 0.10"}, "run_times": ["a search for a fragment's poses with the learned potential PET-MAD (69 atoms): 637 s on 16 vCPUs (Intel Xeon).", "relaxations with a learned potential, and not DFT (69 atoms): 27 s on one shared H100.", "rev-vdW-DF2 relaxation of a slab, 6 runs (64 to 69 atoms): 33 to 266 s each on 16 vCPUs (AMD EPYC, Intel Xeon).", "rev-vdW-DF2 single point on a slab, with a search for lower electronic states, 4 runs (64 to 69 atoms): 61 to 916 s each on 16 vCPUs (AMD EPYC, Intel Xeon).", "r²SCAN+rVV10 single point on a slab, with a search for lower electronic states, 2 runs (64 to 69 atoms): 156 to 316 s each on 16 vCPUs (AMD EPYC, Intel Xeon).", "optB88-vdW single point on a slab, with a search for lower electronic states, 2 runs (64 to 69 atoms): 51 to 390 s each on 16 vCPUs (AMD EPYC, Intel Xeon).", "RPBE single point on a slab, with a search for lower electronic states, 2 runs (64 to 69 atoms): 37 to 42 s each on 16 vCPUs (AMD EPYC).", "rev-vdW-DF2 force constants of an adsorbate by finite differences in the DFT code (69 atoms): 809 s on 16 vCPUs (Intel Xeon)."]}